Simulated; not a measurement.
{"formula": "CeIr2Si", "space_group": "I4_1/amd", "property": "Mössbauer parameters", "of": {"nucleus": "193Ir"}, "method": {"name": "r²SCAN", "program": "dft", "known_error": "These runs use the DFT code's usual PAW data, as the ground state did."}, "notes": ["The hyperfine field rests on the calculated magnetic order, leaves out its orbital and dipolar parts, which can be as large, and isn't given as a value. It has hardly been tested at this nucleus, and may be several times off.", "Spin–orbit coupling is left out, which can move the gradients at and beside Ce and Ir. In our tests it moved some heavy elements' by next to nothing, and Bi's in Bi₂Se₃ by over half.", "The gradients are those of the magnetic state, whose order, uneven filling of the orbitals or slight distortion can give a site a gradient or an asymmetry that the structure's symmetry forbids.", "Where the asymmetry is near 1, the signs and Vzz's axis say little.", "The remaining notes are on the crystal's structure and ground state.", "r²SCAN leaves the 4f electron of trivalent Ce at the Fermi level, which can make an insulator a metal. A partly filled 4f shell has several states in r²SCAN, and a calculation can end in one that is up to 0.1 eV per atom above the lowest.", "r²SCAN can give a metal moments that are too large, or that the real one lacks, and can choose the wrong order."], "caution": "The crystal's structure or ground state is in some doubt; see the notes after the results.", "structure": {"origin_choice": 2, "cell": {"a": 4.064, "c": 35.598}, "sites": [["Ce", "8e", 0, 0.25, 0.0504], ["Ir", "4a", 0, 0.75, 0.125], ["Ir", "4b", 0, 0.25, 0.375], ["Ir", "8e", 0, 0.25, 0.2274], ["Si", "8e", 0, 0.25, 0.1609]], "relaxed_in": "r²SCAN", "starting_structure": "a measured one from the Crystallography Open Database"}, "values": {"sites": {"Ir1": {"isomer_shift_mm_per_s": 0.17, "quadrupole_splitting_mm_per_s": 1.86, "Vzz_1e21_V_per_m2": 12.1, "asymmetry": 0, "Vzz_axis": "along c", "contact_hyperfine_field_T": null}, "Ir2": {"isomer_shift_mm_per_s": 0.1, "quadrupole_splitting_mm_per_s": 1.74, "Vzz_1e21_V_per_m2": 11.3, "asymmetry": 0, "Vzz_axis": "along c", "contact_hyperfine_field_T": null}, "Ir3": {"isomer_shift_mm_per_s": 2.05, "quadrupole_splitting_mm_per_s": -5.07, "Vzz_1e21_V_per_m2": -29.1, "asymmetry": 0.91, "Vzz_axis": "along c (towards a neighbouring Si)", "contact_hyperfine_field_T": null}}, "mean_isomer_shift_mm_per_s": 1.09}, "ground_state": {"method": "r²SCAN", "program": "dft", "energy_above_hull_meV_per_atom": 0, "magnetic_order": "antiferromagnetic", "kind_of_order_is_decided_in_this_method": false}, "notes_on_the_results": {"notes": ["The parameters are for atoms at rest. Velocities are for the γ ray of 73 keV. The splitting has the sign of eQVzz, for the ground level's tabulated quadrupole moment Q of +751 mb (Stone, IAEA, INDC(NDS)-0833, 2021). A site's number counts its element's sites in the structure's order.", "At Ir1 the calculation gives a contact hyperfine field of size 2.2 T.", "At Ir2 the calculation gives a contact hyperfine field of size 3.0 T.", "At Ir3 the calculation gives a contact hyperfine field of size 11.1 T.", "By Löwdin's projections in the DFT code, Ir1's d orbitals hold 8.07 electrons, and dxy + dx²−y² − (dxz + dyz)/2 − dz² is −0.15, with z along the axis of Vzz; Ir2's d orbitals hold 8.08 electrons, and dxy + dx²−y² − (dxz + dyz)/2 − dz² is −0.15, with z along the axis of Vzz; Ir3's d orbitals hold 8.07 electrons, and dxy + dx²−y² − (dxz + dyz)/2 − dz² is +0.16, with z along the axis of Vzz. These counts move charge from anions to cations, so they compare only between sites with like neighbours, and to about 0.03 electron. A positive imbalance makes Vzz more positive, but uneven p orbitals, which aren't counted, often outweigh it.", "The isomer shift is against Ir metal, from the density at the nucleus by a straight line that is fitted to the measured shifts of 7 sites. So few sites make the known error itself unsure, and five of them are complex ions, which we calculated in salts of our own choice.", "The remaining notes are on the crystal's structure and ground state.", "The magnetic order is undecided, since the lowest states are too close to rank with confidence."]}, "run_times": {"this_property": ["r²SCAN single point with electric field gradients (16 atoms, 648 k-points, spin-polarised): 3.5 min on 16 vCPUs (Intel Xeon).", "r²SCAN single point with electric field gradients on a coarser k-mesh as a check (16 atoms, 288 k-points, spin-polarised): 6.8 min on 4 vCPUs (Intel Xeon).", "r²SCAN single point (16 atoms, 288 k-points, spin-polarised): 2.4 min on 16 vCPUs (AMD EPYC).", "Together these used 2.0 vCPU-hours."]}}